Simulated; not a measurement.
{"formula": "C12H8MnN10", "space_group": "P-1", "property": "relaxed structure and formation energy", "method": {"name": "r²SCAN+rVV10", "program": "dft", "known_error": "On molecular and organic crystals with hydrogen in our tests, none with a Hubbard U, it put 14 formation energies 0.1 eV per atom below their measured enthalpies, and made volumes 5% too small, on average. Its competing phases and elements may have used one too. Put on one zero, their energies agreed within 0.13 meV per atom in nine of ten, but about one magnetic run in fifty ended in another state."}, "notes": ["DFT took every step of the relaxation. No distortion of lower symmetry was looked for, except any that an order of spins or orbitals brings, so the crystal may be unstable against one.", "The hull is built from a list of measured and predicted phases of these elements, in the same method. Most of those were relaxed by a learned potential and then loosely by DFT, which in a few left the potential's cell as it was.", "In our tests the cohesive energies of 22 transition metals missed by 0.4 eV per atom on average, and a compound carries its elements' errors in proportion.", "The formation energy leaves out zero-point energy, which matters with so much hydrogen.", "An organic compound can lie far above the hull and still keep, since its bonds change only over high barriers.", "The groups are judged by their atoms' distances, and leave out bonds to metals.", "A label such as C1 counts that element's sites, in the structure's order.", "Our list of phases has no other structure of this formula, so none was compared.", "Its gap is called direct or indirect in the zone of the magnetic cell, which is twice as large as the crystal's primitive cell and folds its bands.", "Without a U, the gap in r²SCAN+rVV10 of a compound with moments on an open d shell can be several times too narrow.", "r²SCAN+rVV10 can choose the wrong magnetic order, or give one to a crystal that really has none."], "caution": "Some of these results are doubtful; see the notes after them.", "values": {"formation_energy_eV_per_atom": 0.13, "energy_above_hull_meV_per_atom": 323, "cohesive_energy_eV_per_atom": 5.12, "band_gap_eV": 1.47, "gap_is_direct": false, "least_direct_gap_eV": 1.53, "density_g_per_cm3": 1.65, "volume_Å3_per_atom": 11.29, "magnetic_order": "antiferromagnetic", "kind_of_order_is_decided_in_this_method": true, "net_moment_μB_per_formula_unit": 0.0, "covalent_groups_of_non_metals_per_formula_unit": {"C4H4N2": 2, "C2N3": 2}, "dimensions_of_bonding": 1, "is_polar": false, "nearest_neighbours_Å": {"C–H": 1.08, "C–N": 1.17, "Mn–N": 2.19}, "neighbours": {"Mn": "6 N (4 at 2.19 and 2 at 2.24 Å) [MnN₆ octahedron]", "C1 and C4": "1 H at 1.08 Å and 2 C at 1.38 to 1.40 Å (C–C–C 117°)", "C2 and C3": "1 H at 1.08 Å, 1 N at 1.33 Å and 1 C at 1.39 to 1.40 Å (N–C–C 123 to 124°)", "C5 and C6": "2 N at 1.17 to 1.29 Å (173 to 174° apart)", "N1": "1 C at 1.33 Å, 1 N at 1.33 Å (C–N–N 121°) and 1 Mn at 2.24 Å", "N2": "1 C at 1.33 Å and 1 N at 1.33 Å (C–N–N 118°)", "N3 and N4": "1 C at 1.17 Å and 1 Mn at 2.19 Å (C–N–Mn 133 to 143°)", "N5": "2 C at 1.29 Å (125° apart)", "H1, H2, H3 and H4": "1 C at 1.08 Å"}, "lowest_mixture_of_other_formulas": [{"formula": "C3H6N6", "space_group": "P2_1/c", "share_of_atoms": 0.645, "formation_energy_eV_per_atom": -0.23}, {"formula": "C", "share_of_atoms": 0.258}, {"formula": "MnN", "space_group": "Fm-3m", "share_of_atoms": 0.065, "formation_energy_eV_per_atom": -0.664, "structure_is_from": "the Materials Project"}, {"formula": "N2", "space_group": "P4_2/mnm", "share_of_atoms": 0.032, "formation_energy_eV_per_atom": -0.047, "structure_is_from": "the Materials Project"}], "energy_above_that_mixture_meV_per_atom": 323}, "measured": ["The calculation began from the structure of COD 7014444 (Dalton transactions, 2011, doi:10.1039/c0dt00864h).", "Measured: volume 12.55 Å³/atom (293 K, diffraction)."], "structure": {"cell": {"a": 6.256, "b": 7.236, "c": 8.351, "alpha": 86.47, "beta": 68.04, "gamma": 88.79}, "sites": [["Mn", "1a", 0, 0, 0], ["C", "2i", 0.0839, 0.7362, 0.5376], ["C", "2i", 0.1158, 0.2818, 0.4974], ["C", "2i", 0.2373, 0.8937, 0.2628], ["C", "2i", 0.2685, 0.826, 0.4123], ["C", "2i", 0.3015, 0.3707, 0.9254], ["C", "2i", 0.3462, 0.6806, 0.85], ["N", "2i", 0.0406, 0.8742, 0.2389], ["N", "2i", 0.1377, 0.2152, 0.642], ["N", "2i", 0.2169, 0.2329, 1.0017], ["N", "2i", 0.3022, 0.8391, 0.8501], ["N", "2i", 0.415, 0.5115, 0.8333], ["H", "2i", 0.0892, 0.6818, 0.6597], ["H", "2i", 0.2656, 0.3543, 0.4057], ["H", "2i", 0.3725, 0.9685, 0.1591], ["H", "2i", 0.4329, 0.8446, 0.4252]], "relaxed_in": "r²SCAN+rVV10", "before_relaxation": {"source": "a measured one from the Crystallography Open Database", "space_group": "P-1", "cell": {"a": 6.386, "b": 7.469, "c": 9.032, "alpha": 72.96, "beta": 71.11, "gamma": 87.68}, "sites": [["Mn", "1a", 0, 0, 0], ["C", "2i", 0.0996, 0.729, 0.5464], ["C", "2i", 0.1033, 0.2672, 0.477], ["C", "2i", 0.2432, 0.8782, 0.2678], ["C", "2i", 0.2795, 0.8035, 0.4151], ["C", "2i", 0.3109, 0.3855, 0.8985], ["C", "2i", 0.3301, 0.6924, 0.8765], ["N", "2i", 0.0463, 0.8796, 0.2504], ["N", "2i", 0.1322, 0.1946, 0.62], ["N", "2i", 0.2345, 0.2362, 0.9477], ["N", "2i", 0.2718, 0.8286, 0.9034], ["N", "2i", 0.415, 0.5493, 0.8309], ["H", "2i", 0.1123, 0.6764, 0.6498], ["H", "2i", 0.2272, 0.319, 0.3865], ["H", "2i", 0.3645, 0.9308, 0.1754], ["H", "2i", 0.4206, 0.8043, 0.4237]]}}, "notes_on_the_results": {"notes": ["The crystal's relaxation moved far from the starting structure.", "Its volume ends 10% smaller and its cell's c ends 8% shorter than in the measured structure from which it began. The calculation leaves out thermal and zero-point expansion.", "The strongest bonds, judged by their lengths, form chains, and the shortest contact between those is N–H at 2.40 Å. Between atoms other than H it is C–N at 3.30 Å.", "Started from a learned potential's guess instead, DFT ends with 28 of the 31 atoms over 0.15 Å from the places that are given, by up to 0.68 Å for N, in a cell that is strained by up to 21%, and with other spins. That is 677 meV higher for all 31 atoms together, though on another k-mesh.", "The formation energy is relative to antiferromagnetic δ-Mn (lower in r²SCAN+rVV10 than its usual form), graphite, N₂ molecules and H₂ molecules."]}, "run_times": {"relaxation_and_ground_state": ["The learned potential PET-OMat, first guess at the structure, which DFT may not use (31 atoms): 33 s on 4 vCPUs (AMD EPYC).", "r²SCAN+rVV10 single point, 34 runs: from 8 s (31 atoms, 60 k-points, light settings) to 44 s (124 atoms, 16 k-points, spin-polarised, light settings) on 16 vCPUs, summing to 10 min.", "r²SCAN+rVV10 relaxation, 14 runs (spin-polarised): from 9 s (31 atoms, 24 k-points, 2 steps) to 3.3 min (62 atoms, 32 k-points, 18 steps) on 16 vCPUs (AMD EPYC), summing to 12 min.", "r²SCAN+rVV10 single point with band energies, 2 runs (62 atoms, 72 k-points, spin-polarised): 61 s (bands at 29 k-points) and 92 s (bands at 87 k-points) on 16 vCPUs (AMD EPYC).", "Together these used 6.5 vCPU-hours."]}}